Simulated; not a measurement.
{"formula": "AuTaTe5", "space_group": "Cmcm", "property": "surface energy and work function", "of": {"face": "(0 4 1)", "terminations": ["Te (out of AuTe2), with Te (out of TaTe) at 0.78 Å, Te at 1.43 Å, Au at 1.70 Å, Te at 2.10 Å, Te at 2.27 Å, Ta (out of TaTe) at 2.58 Å and AuTe2 at 3.39 Å beneath it as cut", "Te (out of TaTe), with Te at 0.64 Å, Te at 1.32 Å, Te at 1.48 Å, Ta (out of TaTe) at 1.79 Å, AuTe (out of AuTe2) at 2.59 Å and TaTe at 3.38 Å beneath it as cut"]}, "method": {"name": "r²SCAN+rVV10 on a slab", "program": "dft", "known_error": "In our r²SCAN tests, work functions were 0.2 eV too low on average and up to 0.7 (37 faces of 16 crystals), and five elements' mean surface energies within 21% of measurement; compounds' are untested."}, "notes": ["The surface stress is rough: in our test on one face of a metal, it went from 0.8 to 1.9 N/m with the mesh and the thickness.", "Layers, chains or molecules can stay where the learned potential left them, with forces under the limit, so the outer atoms' moves are unsure.", "The cut isn't flat, but goes round some atoms.", "The slab's two sides differ, so its energy and stress are their means, and any pair of numbers is in the order of the terminations.", "The slab is bare and stoichiometric. A learned potential (PET-OMat) chose its cut and starting positions, from which r²SCAN+rVV10 relaxed it, with its middle held. A reconstruction may have been missed, and no other thickness was tried.", "The values leave out spin–orbit coupling."], "caution": "Some of these results are doubtful; see the notes after them.", "structure": {"cell": {"a": 3.803, "b": 13.762, "c": 15.798}, "sites": [["Au", "4a", 0, 0, 0], ["Ta", "4c", 0, 0.5025, 0.25], ["Te", "4c", 0, 0.1578, 0.25], ["Te", "8f", 0, 0.1071, 0.6544], ["Te", "8f", 0, 0.395, 0.5875]], "relaxed_in": "r²SCAN+rVV10", "starting_structure": "a guess, made by putting other elements into another crystal's structure, and relaxing or resizing it with learned potentials", "slab": {"atoms": 56, "thickness_A": 13.4, "surface_cell": {"a": 3.8, "b": 32.39, "gamma": 86.6}}}, "values": {"mean_surface_energy_J_per_m2": 0.25, "work_function_eV": [4.77, 4.82], "mean_tensile_surface_stress_averaged_over_directions_N_per_m": 0.1, "outer_atoms_move_out_from_slab_middle_A": [{"Te": -0.94}, {"Te": -0.56}]}, "ground_state": {"method": "r²SCAN+rVV10", "program": "dft", "energy_above_hull_meV_per_atom": 0, "magnetic_order": "none"}, "notes_on_the_results": {"notes": ["Relaxing moves Te atoms by up to 1.1 Å, so the values are of a face that has rearranged, and may no longer end as it was cut.", "The cut breaks 0.8 Au–Te (2.85 Å) and 0.8 Ta–Te (2.93 Å) bonds per nm², besides 1.6 Te–Te (3.28 Å) contacts, for the two new faces together.", "Another cut of this face gives 0.3 J/m², as the mean of its two sides."]}, "run_times": {"this_property": ["The learned potential PET-OMat, first guess at the structure, which DFT may not use (14 atoms): 11 s on 4 vCPUs (AMD EPYC).", "The learned potential PET-OMat, screening and relaxations of candidate slabs, 3 runs (at most 112 atoms): from 2.2 min (1 face) to 8.3 min (15 faces) on 16 vCPUs (AMD EPYC), summing to 14 min.", "r²SCAN+rVV10 relaxation in a fixed cell, 5 runs (cell with vacuum): from 27 s (28 atoms, 30 k-points, 4 steps) to 10 min (56 atoms, 20 k-points, 12 steps) on 16 vCPUs, summing to 30 min.", "r²SCAN+rVV10 single point, 9 runs: from 34 s (28 atoms, 60 k-points, cell with vacuum) to 5.3 min (56 atoms, 30 k-points, cell with vacuum) on 16 vCPUs, summing to 21 min.", "Together these used 17 vCPU-hours.", "These runs were for 5 cuts of its faces together."]}}